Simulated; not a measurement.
{"material": "amorphous SiO₂/largely crystalline HfO₂ with an oxide layer of 50% B and 50% La", "family": "dipole layers between amorphous silica and largely crystalline hafnia", "design": {"dopant": "B", "codopant": "La", "share": 50}, "added_cations_1e14_per_cm2": {"B": 3.63, "La": 3.63}, "method": "Learned potentials made this structure. NEP89 quenched the two films, and PET-MAD relaxed them, and then, with every mass set to 25 u, melted the middle of the stack at 5000 K, held it at 3200 K for 4.5 ps, cooled it to 1400 K in 9 ps and then to 100 K, and relaxed it. r²SCAN at 500 eV (PAW, Γ point, dipole correction) then relaxed it for up to 12 steps, towards 0.12 eV/Å. Atoms tagged 0 stayed where the potentials put them, and those tagged 2 moved as one body. The undoped stacks' and crystalline oxides' values were calculated beforehand in the DFT code, with the same PAW files. A threshold shift is the vacuum step of a blank, which is the same stack with a layer of HfO₂, less this stack's.", "check_against_measurements": "This method missed its check: for six elements, differences between mean shifts were 0.32 V off, where 0.25 was allowed and predicting no change gives 0.44. That supports a large change's direction, and not its size. The other quantities are unchecked.", "limits": "There is no silicon channel, gate metal or fixed charge, and the layer was put at the interface by hand. The potentials have no explicit long-range electrostatics. PET-MAD's energies favour large dipoles more than r²SCAN's do, so it probably exaggerates differences between layers. The slab's free faces can set its gap. The melt's height is fixed by an assumed volume for each oxide, which the added thickness mostly repeats.", "note": "This is one small glass. Its step scatters from glass to glass by 0.6 to 1.2 V, depending on the layer, so only the mean of many is a prediction. A state's shares are as the DFT code divides it among the atoms, and another division would give other shares.", "zero_of_the_shifts": "The blank only adds HfO₂ to HfO₂, which should shift nothing, yet its vacuum step lies 0.26 ± 0.05 V from that of the stack with no layer, for an unknown cause. So the zero of these shifts is unsure by about that much, and those from the blank were mostly more negative than the measured ones.", "threshold_shift_of_all_cells_V": {"mean": -0.439, "standard_error": 0.071, "cells": 127, "mean_from_the_stack_with_no_layer": -0.179}, "r2SCAN": {"vacuum_step_hafnia_less_silica_eV": -0.058, "slab_gap_eV": 4.044, "highest_filled_state_shares": {"Si": 0.0, "O": 0.95, "Hf": 0.05, "B": 0.0, "La": 0.0}, "lowest_empty_state_shares": {"Si": 0.0, "O": 0.36, "Hf": 0.53, "B": 0.0, "La": 0.11}, "threshold_shift_V": -1.794, "largest_force_left_eV_per_angstrom": 0.088, "dopants": {"B": {"effective_coordination_number": 3.21, "oxygen_bond_angstrom": 1.394, "share_of_its_oxygens_on_Si": 0.18, "share_of_its_oxygens_on_Hf": 0.55}, "La": {"effective_coordination_number": 5.1, "oxygen_bond_angstrom": 2.428, "share_of_its_oxygens_on_Si": 0.42, "share_of_its_oxygens_on_Hf": 0.53}}, "Si_O_Si_bridges": 42, "oxygens_on_one_Si": 11, "O_O_bonds": 0}, "structure_from_the_learned_potentials": {"cell_angstrom": [10.5, 10.5, 29.0], "elements": "Si Si Si O O O O O Si O O O O O O O O O Si O Si O O O Si O O O O O Si O Si O O Si Si O Si Si Si O O O Si O O O Si O O Si O Si Si O O O O O O O O Si O O O Si Si O Si Si Hf O O Hf Hf O Hf O O O O O O Hf O Hf O Hf Hf O O Hf Hf O O O O Hf O O Hf O O O O Hf Hf Hf O Hf O O O O O Hf O O O O O Hf O Hf Hf O Hf O O O Hf O Hf O O O O O Hf O O O B O La O O B La O O B O O La O O O La B O O", "tags": "10100011001001011011010010101011010110001111011001101101000110010101100012212221222112122222121212221112112111221111212111212122111122222121112111111111111111111111", "positions_angstrom": [[5.663, 9.704, 13.679], [5.356, 6.507, 5.82], [5.683, 1.364, 9.066], [4.18, 5.397, 5.659], [1.628, 4.806, 5.588], [1.114, 8.47, 7.754], [4.878, 1.975, 10.326], [3.961, 3.493, 14.049], [8.049, 5.33, 6.032], [6.78, 2.412, 8.485], [9.495, 1.95, 13.18], [6.089, 2.103, 5.968], [2.906, 4.525, 7.884], [5.967, 10.244, 12.168], [0.042, 10.028, 5.956], [8.585, 2.928, 10.956], [6.469, 6.019, 11.665], [6.75, 5.894, 5.227], [3.093, 5.556, 9.164], [4.115, 6.78, 12.218], [1.043, 8.726, 6.162], [5.315, 7.787, 9.867], [2.514, 9.02, 5.603], [9.442, 9.755, 8.288], [0.778, 2.167, 9.208], [4.476, 9.098, 7.506], [0.978, 7.042, 12.446], [7.927, 3.803, 6.541], [4.088, 9.608, 13.924], [8.487, 1.21, 6.737], [9.454, 4.154, 10.43], [2.356, 2.284, 9.307], [0.017, 8.71, 8.912], [10.162, 5.003, 11.597], [3.513, 2.834, 5.947], [3.311, 1.804, 10.539], [9.204, 1.626, 11.659], [0.571, 7.324, 5.502], [4.574, 1.642, 6.32], [4.758, 7.742, 8.34], [2.623, 3.209, 13.27], [0.259, 1.319, 10.683], [6.39, 10.497, 9.573], [8.363, 0.376, 11.266], [0.358, 5.767, 5.941], [0.053, 3.55, 9.405], [0.681, 9.261, 10.289], [5.62, 6.753, 7.403], [9.351, 6.058, 8.467], [1.887, 5.518, 10.29], [8.589, 5.122, 9.525], [4.083, 9.208, 5.926], [4.455, 5.306, 10.027], [1.211, 5.605, 11.799], [9.804, 0.37, 7.16], [9.786, 7.346, 9.331], [4.896, 7.964, 5.201], [0.142, 5.61, 7.562], [4.504, 1.344, 7.924], [7.67, 8.48, 11.064], [1.831, 4.618, 12.957], [0.369, 1.413, 7.864], [4.37, 0.25, 5.502], [5.122, 6.531, 10.954], [9.456, 5.36, 5.205], [1.118, 10.446, 12.72], [3.315, 7.041, 8.507], [1.271, 10.467, 11.135], [7.044, 9.927, 10.992], [8.207, 6.273, 7.353], [3.06, 4.377, 6.26], [7.349, 2.369, 6.949], [4.44, 2.499, 19.505], [9.886, 5.189, 23.743], [6.39, 7.996, 23.798], [8.267, 7.461, 19.344], [1.14, 9.147, 23.367], [9.888, 10.439, 23.744], [8.137, 3.897, 23.372], [9.097, 10.204, 16.153], [1.138, 7.677, 21.977], [1.136, 5.153, 21.785], [2.887, 5.19, 23.738], [2.795, 0.258, 10.732], [10.49, 3.741, 19.311], [2.888, 1.314, 22.268], [0.881, 6.105, 17.708], [8.14, 9.146, 23.371], [6.385, 2.747, 23.799], [6.387, 1.31, 22.274], [1.138, 3.897, 23.366], [8.136, 2.426, 21.985], [5.597, 4.084, 19.298], [2.889, 6.564, 22.268], [8.16, 0.328, 19.685], [4.646, 10.403, 21.786], [6.448, 8.273, 13.94], [2.889, 8.0, 23.794], [4.643, 5.154, 21.787], [4.638, 3.897, 23.369], [2.864, 6.264, 20.146], [1.591, 8.414, 18.095], [0.062, 9.541, 17.654], [8.139, 7.676, 21.982], [8.304, 6.904, 15.088], [2.618, 3.589, 19.264], [8.137, 5.15, 21.788], [6.452, 1.208, 16.598], [1.142, 5.344, 19.562], [7.618, 8.753, 15.618], [4.641, 7.678, 21.98], [9.886, 1.311, 22.271], [2.943, 1.226, 20.143], [2.617, 7.117, 16.315], [0.845, 0.817, 17.996], [6.595, 6.485, 20.09], [8.137, 10.401, 21.789], [8.684, 3.339, 14.533], [6.387, 5.187, 23.745], [9.483, 9.316, 19.317], [0.355, 7.837, 16.19], [6.956, 9.139, 19.675], [1.136, 10.403, 21.784], [9.505, 6.219, 16.563], [9.891, 7.999, 23.794], [4.686, 6.033, 19.352], [4.642, 9.147, 23.369], [1.136, 2.426, 21.977], [1.14, 2.03, 19.481], [8.481, 7.997, 17.405], [6.262, 1.29, 20.152], [9.755, 1.449, 20.205], [6.389, 6.561, 22.272], [4.639, 2.428, 21.979], [9.887, 6.562, 22.27], [6.388, 10.437, 23.747], [2.889, 10.44, 23.737], [0.433, 0.269, 14.893], [2.886, 2.75, 23.792], [7.088, 2.789, 15.541], [5.268, 9.729, 18.887], [4.565, 8.005, 18.849], [9.888, 2.749, 23.796], [6.232, 9.651, 17.122], [3.804, 6.399, 16.386], [4.475, 6.468, 15.195], [8.468, 7.086, 12.609], [9.765, 4.448, 15.686], [1.68, 2.03, 13.937], [9.726, 10.084, 14.913], [8.053, 3.951, 19.597], [7.818, 1.413, 18.012], [6.495, 0.107, 14.809], [1.445, 7.378, 17.136], [8.38, 5.644, 18.159], [9.909, 6.482, 20.148], [5.569, 5.095, 13.74], [4.231, 5.698, 17.454], [7.867, 4.665, 13.466], [2.885, 2.669, 11.776], [2.785, 7.778, 13.902], [1.082, 0.819, 13.828], [4.854, 1.338, 17.886], [9.075, 9.298, 14.045]]}, "structure_after_r2SCAN": {"cell_angstrom": [10.5, 10.5, 29.0], "elements": "Si Si Si O O O O O Si O O O O O O O O O Si O Si O O O Si O O O O O Si O Si O O Si Si O Si Si Si O O O Si O O O Si O O Si O Si Si O O O O O O O O Si O O O Si Si O Si Si Hf O O Hf Hf O Hf O O O O O O Hf O Hf O Hf Hf O O Hf Hf O O O O Hf O O Hf O O O O Hf Hf Hf O Hf O O O O O Hf O O O O O Hf O Hf Hf O Hf O O O Hf O Hf O O O O O Hf O O O B O La O O B La O O B O O La O O O La B O O", "tags": "10100011001001011011010010101011010110001111011001101101000110010101100012212221222112122222121212221112112111221111212111212122111122222121112111111111111111111111", "positions_angstrom": [[5.815, 9.674, 13.552], [5.356, 6.507, 5.82], [5.708, 1.337, 9.046], [4.18, 5.397, 5.659], [1.628, 4.806, 5.588], [1.114, 8.47, 7.754], [4.931, 1.936, 10.329], [4.108, 3.381, 13.895], [8.049, 5.33, 6.032], [6.78, 2.412, 8.485], [9.617, 1.785, 13.098], [6.089, 2.103, 5.968], [2.906, 4.525, 7.884], [6.104, 10.232, 12.044], [0.042, 10.028, 5.956], [8.692, 2.869, 10.91], [6.559, 5.972, 11.591], [6.75, 5.894, 5.227], [3.144, 5.543, 9.155], [4.175, 6.693, 12.154], [1.043, 8.726, 6.162], [5.337, 7.774, 9.855], [2.514, 9.02, 5.603], [9.442, 9.755, 8.288], [0.853, 2.166, 9.18], [4.476, 9.098, 7.506], [1.102, 6.978, 12.43], [7.927, 3.803, 6.541], [4.242, 9.599, 13.816], [8.487, 1.21, 6.737], [9.533, 4.125, 10.416], [2.429, 2.274, 9.243], [0.017, 8.71, 8.912], [10.254, 4.974, 11.569], [3.513, 2.834, 5.947], [3.36, 1.736, 10.469], [9.307, 1.542, 11.568], [0.571, 7.324, 5.502], [4.574, 1.642, 6.32], [4.758, 7.742, 8.34], [2.714, 3.104, 13.225], [0.366, 1.279, 10.628], [6.438, 10.459, 9.462], [8.475, 0.327, 11.073], [0.358, 5.767, 5.941], [0.138, 3.55, 9.383], [0.699, 9.22, 10.288], [5.62, 6.753, 7.403], [9.351, 6.058, 8.467], [1.971, 5.456, 10.29], [8.64, 5.083, 9.521], [4.083, 9.208, 5.926], [4.546, 5.278, 9.941], [1.315, 5.536, 11.798], [9.804, 0.37, 7.16], [9.799, 7.339, 9.321], [4.896, 7.964, 5.201], [0.142, 5.61, 7.562], [4.504, 1.344, 7.924], [7.77, 8.437, 10.903], [1.912, 4.506, 12.923], [0.369, 1.413, 7.864], [4.37, 0.25, 5.502], [5.198, 6.48, 10.911], [9.456, 5.36, 5.205], [1.35, 10.42, 12.649], [3.315, 7.041, 8.507], [1.383, 10.421, 11.068], [7.145, 9.878, 10.854], [8.207, 6.273, 7.353], [3.06, 4.377, 6.26], [7.349, 2.369, 6.949], [4.569, 2.34, 19.34], [10.026, 4.963, 23.52], [6.53, 7.77, 23.575], [8.393, 7.274, 19.15], [1.28, 8.921, 23.144], [10.028, 10.213, 23.521], [8.277, 3.67, 23.149], [9.248, 10.056, 16.027], [1.278, 7.451, 21.754], [1.277, 4.926, 21.562], [3.027, 4.963, 23.516], [2.873, 0.166, 10.533], [10.632, 3.562, 19.085], [3.028, 1.087, 22.046], [0.993, 5.947, 17.497], [8.28, 8.92, 23.149], [6.525, 2.52, 23.576], [6.527, 1.084, 22.051], [1.278, 3.671, 23.144], [8.276, 2.199, 21.762], [5.741, 3.902, 19.074], [3.029, 6.337, 22.046], [8.299, 0.139, 19.464], [4.787, 10.176, 21.563], [6.58, 8.234, 13.78], [3.029, 7.773, 23.571], [4.784, 4.927, 21.564], [4.779, 3.67, 23.146], [3.002, 6.078, 19.928], [1.752, 8.228, 17.939], [0.274, 9.4, 17.483], [8.279, 7.45, 21.76], [8.408, 6.791, 14.891], [2.759, 3.41, 19.095], [8.277, 4.924, 21.566], [6.562, 1.137, 16.46], [1.273, 5.174, 19.346], [7.74, 8.654, 15.482], [4.781, 7.451, 21.758], [10.026, 1.084, 22.049], [3.088, 1.028, 19.936], [2.746, 6.948, 16.14], [1.055, 0.666, 17.801], [6.735, 6.296, 19.881], [8.278, 10.174, 21.566], [8.792, 3.207, 14.41], [6.528, 4.961, 23.523], [9.619, 9.138, 19.082], [0.497, 7.718, 16.014], [7.092, 8.954, 19.474], [1.277, 10.176, 21.562], [9.626, 6.089, 16.363], [10.031, 7.772, 23.572], [4.831, 5.863, 19.16], [4.782, 8.921, 23.147], [1.276, 2.2, 21.755], [1.288, 1.867, 19.304], [8.545, 7.815, 17.211], [6.383, 1.056, 19.938], [9.899, 1.246, 19.983], [6.53, 6.334, 22.05], [4.779, 2.201, 21.756], [10.028, 6.336, 22.048], [6.529, 10.211, 23.525], [3.03, 10.213, 23.514], [0.634, 0.073, 14.824], [3.026, 2.523, 23.57], [7.163, 2.758, 15.412], [5.396, 9.58, 18.738], [4.736, 7.837, 18.646], [10.029, 2.522, 23.573], [6.389, 9.573, 16.965], [3.953, 6.27, 16.232], [4.668, 6.424, 15.078], [8.591, 7.047, 12.485], [9.897, 4.318, 15.514], [1.801, 1.952, 13.979], [9.893, 9.937, 14.795], [8.197, 3.733, 19.343], [7.954, 1.35, 17.852], [6.676, 0.06, 14.662], [1.572, 7.213, 16.957], [8.522, 5.466, 17.944], [10.05, 6.295, 19.931], [5.742, 4.97, 13.684], [4.361, 5.519, 17.271], [8.017, 4.514, 13.312], [2.827, 2.488, 11.736], [2.927, 7.759, 13.829], [1.264, 0.724, 13.802], [4.965, 1.214, 17.704], [9.247, 9.195, 13.889]]}, "run_times": ["melt and quench of 2 cells with the learned potential PET-MAD, 64 runs (164 atoms): 2,577 to 6,967 s each on 4 vCPUs (AMD EPYC, Intel Xeon).", "r²SCAN relaxation, 128 runs (164 atoms): 108 to 1,309 s each on 16 vCPUs (AMD EPYC, Intel Xeon).", "HSE06 single point, 4 runs (164 atoms): 462 to 639 s each on 16 vCPUs (AMD EPYC)."]}